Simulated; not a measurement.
{"fragment": "CNC(CH3)NCHO", "formula": "C4H4N2O", "face": "Ir(111)", "about": "Part of a network of reactions for the thermal atomic layer deposition of Ir on itself. The slab was cut from the crystal at rev-vdW-DF2's lattice (a = 3.859 Å), and is 11.1 Å thick, with its lowest 67% of atoms held. In rev-vdW-DF2's tests of this slab with Cl, CO and an adatom, a finer k-mesh than the energies' moved an energy of adsorption by up to 0.02 eV (1.0%), a wider cell (where the site was the same) by 0.05 eV (2.3%), and more held layers by 0.06 eV (2.9%), where the percentages are of those energies' mean size.", "method": "Plane-wave PAW DFT. rev-vdW-DF2 made the structures and vibrations, from starts that learned potentials proposed, and r²SCAN+rVV10, optB88-vdW and RPBE are single points on those structures. optB88-vdW is close kin to rev-vdW-DF2, so their agreement shows little, and RPBE has no dispersion, so it binds large fragments too weakly. A star marks what is adsorbed. Each fragment is alone in its cell on a clean face, where a film that grows is crowded and rough. Energies are electronic, with no zero-point energy unless they say so. The slab is Ir96, with its lowest 64 atoms held, in a cell of 1.03 nm² by 30 Å, with a dipole correction. Its k-mesh is 2×2 shifted for structures and 3×3 shifted for energies, which are extrapolated from a Gaussian smearing of 0.2 eV. Each energy had a search for lower electronic states. rev-vdW-DF2's also tested for a magnet, and the other methods have spin only where it found one. Free molecules and solids were relaxed in rev-vdW-DF2 too, in cells and meshes of their own, and each method has one cutoff for them and the slab. Atoms count as bonded within 1.22 times the sum of their covalent radii plus 0.1 Å, and hollows of different stacking aren't told apart. Wavenumbers are with the slab held still, so by the reduced mass the stretch of a bond to one of its atoms is too low, by up to about half where that atom is much the lighter.", "search": "The learned potential PET-MAD relaxed 112 starts, which were made by docking it at random sites. It then tried 96 changes to the lowest. Another learned potential relaxed 144 more starts. DFT relaxed 3 of the proposed structures.", "known_errors": ["Against 9 binding energies of H, O and small molecules on Ru, Rh and Ir, derived from measurements, the mean absolute error was 0.33 eV (29% of the mean size) in rev-vdW-DF2, 0.49 (43%) in r²SCAN+rVV10, 0.33 (29%) in optB88-vdW and 0.29 (25%) in RPBE. In rev-vdW-DF2, all of them were too strong. RPBE's error is mostly that of NH₃ and two alkanes, which it binds too weakly or not at all. In rev-vdW-DF2, 7 differences between them of over 0.2 eV (0.61 on average) were 25% off, and 100% had the right sign. So rev-vdW-DF2 missed our pass mark (0.2 eV and 25%, with differences under 50% off and 85% right in sign). Trends between faces are barely tested. No measured case had a halogen, a precursor or a large ligand, or was on Mo or a compound.", "A random 75 early fragments were searched again, about three times as hard and from another seed. In rev-vdW-DF2 that found a state over 0.1 eV lower (3% of a mean formation energy) in 6 of them, by at most 0.8 eV. The larger ones among them had had about 50 to 65 starts on PET-MAD, where later ones have 112."], "first_starts_that_became_something_else_on_PET-MAD": {"CNC(CH3)NCO* + H*": 2, "CH3C(N)N(C)CHO*": 1}, "formation_energy_eV": {"reaction": "4 CH4(g) + 2 NH3(g) + H2O(g) → CNC(CH3)NCHO* + 10 H2(g)", "rev-vdW-DF2": 4.58, "r²SCAN+rVV10": 5.07, "optB88-vdW": 4.51, "RPBE": 6.7, "range": "2.19 eV, 42% of their mean size (0.56 eV without RPBE)", "signs": "agree"}, "in_rev-vdW-DF2": {"bonded": "C to 3 Ir; N to 1 Ir; O to 1 Ir", "bonds_to_the_slab_Å": {"C1–Ir(s)": [1.98, 2.0, 2.14], "N8–Ir(s)": [2.1], "O11–Ir(s)": [2.1]}, "own_bonds_Å": {"C1–N2": 1.35, "N2–C3": 1.29, "C3–C4": 1.5, "C3–N8": 1.41, "N8–C9": 1.33, "C9–O11": 1.26}, "bader_charge_e": -0.62, "bader_charges_e": {"C1": 0.12, "N2": -1.13, "C3": 1.0, "C4": 0.03, "N8": -1.09, "C9": 1.32, "O11": -1.06}, "work_function_eV": {"clean": 5.75, "with_it": 4.44}, "d_band_centre_of_the_bonded_atoms_when_clean_eV": -2.13, "largest_move_of_a_slab_atom_Å": 0.27, "wavenumbers_cm-1": "54 108 142 193 220 262 272 305 352 380 415 522 558 605 623 703 897 924 999 1016 1225 1245 1306 1355 1364 1426 1434 1503 1582 2950 3002 3019 3069", "poses_and_their_eV_above_it_on_the_structures_mesh": [["C to 3 Ir; N to 1 Ir; O to 1 Ir", 0.0], ["C to 3 Ir; N to 1 Ir; O to 1 Ir", 0.06], ["C to 3 Ir; N to 1 Ir; O to 1 Ir", 0.18]], "structure_Å": "C1 0.00 0.00 1.30; N2 -0.05 0.02 2.65; C3 0.10 1.19 3.19; C4 0.08 1.35 4.68; H5 1.07 1.61 5.07; H6 -0.23 0.40 5.12; H7 -0.63 2.14 4.99; N8 0.30 2.27 2.32; C9 0.82 3.40 2.81; H10 0.88 3.52 3.90; O11 1.29 4.35 2.13; Ir(s) -1.41 -0.58 0.04; Ir(s) 0.04 1.87 0.27; Ir(s) 1.45 -0.60 0.07; Ir(s) 1.39 4.22 0.03"}, "run_times": ["a search for a fragment's poses with the learned potential PET-MAD (107 atoms): 880 s on 16 vCPUs (AMD EPYC).", "relaxations with a learned potential, and not DFT (107 atoms): 28 s on one shared H100.", "rev-vdW-DF2 relaxation of a slab, 4 runs (96 to 107 atoms): 58 to 287 s each on 16 vCPUs (AMD EPYC, Intel Xeon).", "rev-vdW-DF2 single point on a slab, with a search for lower electronic states, 3 runs (96 to 107 atoms): 37 to 619 s each on 16 vCPUs (AMD EPYC).", "r²SCAN+rVV10 single point on a slab, with a search for lower electronic states, 2 runs (96 to 107 atoms): 262 to 276 s each on 16 vCPUs (AMD EPYC).", "optB88-vdW single point on a slab, with a search for lower electronic states, 2 runs (96 to 107 atoms): 70 to 207 s each on 16 vCPUs (AMD EPYC, Intel Xeon).", "RPBE single point on a slab, with a search for lower electronic states, 2 runs (96 to 107 atoms): 52 to 79 s each on 16 vCPUs (AMD EPYC).", "rev-vdW-DF2 force constants of an adsorbate by finite differences in the DFT code, 2 runs (107 atoms): 759 to 933 s each on 16 vCPUs (AMD EPYC)."]}